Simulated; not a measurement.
{"formula": "BaPd5In2", "space_group": "Immm", "property": "relaxed structure and formation energy", "method": {"name": "r²SCAN", "program": "dft", "known_error": "On alloys and other crystals with few anions or none in our tests, it missed measured formation enthalpies by 0.05 eV per atom and volumes by 1.5% on average. Its competing phases and elements may have used any of our builds. Put on one zero, their energies agreed within 0.13 meV per atom in nine of ten, but about one magnetic run in fifty ended in another state."}, "notes": ["A learned potential took the relaxation's first steps, and DFT finished it. No distortion of lower symmetry was looked for, except any that an order of spins or orbitals brings, so the crystal may be unstable against one.", "The hull is built from a list of measured and predicted phases of these elements, in the same method. Most of those were relaxed by a learned potential and then loosely by DFT, which in a few left the potential's cell as it was.", "In our tests the cohesive energies of 22 transition metals missed by 0.4 eV per atom on average, and a compound carries its elements' errors in proportion.", "The states at the Fermi level are averaged over about 0.1 eV.", "A label such as Pd1 counts that element's sites, in the structure's order.", "The formation energy is relative to bcc Ba, fcc Pd (ferromagnetic in r²SCAN, unlike the real metal; the moments lower that metal by about 10 meV per Pd atom) and tetragonal In.", "Our list of phases has no other structure of this formula, so none was compared."], "values": {"formation_energy_eV_per_atom": -0.519, "energy_above_hull_meV_per_atom": 103, "cohesive_energy_eV_per_atom": 3.94, "band_gap_eV": 0.0, "states_at_fermi_level_per_eV_per_atom": 0.33, "unenhanced_sommerfeld_coefficient_mJ_per_K2_per_mol_of_atoms": 0.77, "density_g_per_cm3": 9.03, "volume_Å3_per_atom": 20.66, "magnetic_order": "none", "dimensions_of_bonding": 3, "is_polar": false, "nearest_neighbours_Å": {"Pd–In": 2.62, "Ba–Pd": 3.35}, "neighbours": {"Ba": "10 Pd (8 at 3.35 and 2 at 3.57 Å) and 4 In at 3.59 Å", "Pd1": "2 In at 2.62 Å (180° apart), 8 Pd at 2.88 Å and 2 Ba at 3.57 Å [cuboctahedron]", "Pd2": "3 In (1 at 2.66 and 2 at 2.77 Å), 4 Pd (1 at 2.75, 1 at 2.86 and 2 at 2.88 Å) and 2 Ba at 3.35 Å", "In": "7 Pd (1 at 2.62, 2 at 2.66 and 4 at 2.77 Å) and 2 Ba at 3.59 Å"}, "lowest_mixture_of_other_formulas": [{"formula": "Pd2In", "space_group": "Pnma", "share_of_atoms": 0.5, "formation_energy_eV_per_atom": -0.566, "structure_is_from": "the Materials Project"}, {"formula": "BaPd2", "space_group": "Fd-3m", "share_of_atoms": 0.25, "formation_energy_eV_per_atom": -0.648, "structure_is_from": "the Materials Project"}, {"formula": "BaPd3In2", "space_group": "P6mm", "share_of_atoms": 0.25, "formation_energy_eV_per_atom": -0.707, "structure_is_from": "our own calculations"}], "energy_above_that_mixture_meV_per_atom": 103}, "structure": {"cell": {"a": 4.175, "b": 7.144, "c": 11.086}, "sites": [["Ba", "2a", 0, 0, 0], ["Pd", "2d", 0.5, 0, 0.5], ["Pd", "8l", 0, 0.1924, 0.371], ["In", "4j", 0.5, 0, 0.264]], "relaxed_in": "r²SCAN", "before_relaxation": {"source": "a calculated one from the Alexandria database", "space_group": "Immm", "cell": {"a": 4.211, "b": 7.242, "c": 11.173}, "sites": [["Ba", "2a", 0, 0, 0], ["Pd", "2d", 0.5, 0, 0.5], ["Pd", "8l", 0, 0.1922, 0.3706], ["In", "4j", 0.5, 0, 0.2633]]}}, "notes_on_the_results": {"notes": ["No lower state came from starting with parallel spins."]}, "run_times": {"relaxation_and_ground_state": ["The learned potential PET-MAD, first guess at the structure, which DFT may not use (8 atoms): 12 s on 4 vCPUs (AMD EPYC).", "r²SCAN single point, 5 runs (8 atoms): from 8 s (288 k-points, light settings) to 23 s (288 k-points, spin-polarised, light settings) on 4 vCPUs, summing to 84 s.", "r²SCAN relaxation (8 atoms, 288 k-points, 6 steps): 9 s on 16 vCPUs (AMD EPYC).", "r²SCAN single point with band energies (8 atoms, 288 k-points, bands at 233 k-points): 12 s on 16 vCPUs (AMD EPYC).", "Together these used 12 vCPU-minutes."]}}